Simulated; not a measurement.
{"formula": "Sr11Ge4N6", "space_group": "P4/nbm", "property": "band gap under pressure", "method": {"name": "r²SCAN, from cells of slightly less and more volume with the shape and atoms relaxed, at 0 K", "program": "dft", "known_error": "In our tests of r²SCAN on nine mostly stiff crystals without moments, the gap's dE/d ln V was on average 1.0 eV from the measured one and its dE/dP 7 meV per GPa, though a soft crystal's error per GPa can be many times that."}, "caution": "Some of these results are doubtful; see the notes after them.", "structure": {"origin_choice": 2, "cell": {"a": 7.275, "c": 18.759}, "sites": [["Sr", "2a", 0.25, 0.25, 0], ["Sr", "4g", 0.25, 0.25, 0.2736], ["Sr", "8m", 0.0304, 0.9696, 0.1295], ["Sr", "8m", 0.0781, 0.9219, 0.5995], ["Ge", "2b", 0.25, 0.25, 0.5], ["Ge", "2c", 0.75, 0.25, 0], ["Ge", "4h", 0.75, 0.25, 0.2584], ["N", "4g", 0.25, 0.25, 0.144], ["N", "8m", 0.106, 0.894, 0.3166]], "relaxed_in": "r²SCAN", "starting_structure": "a measured one from the Crystallography Open Database"}, "values": {"gap_slope_with_pressure_meV_per_GPa": null, "gap_slope_with_log_volume_eV": null, "least_direct_gap_slope_with_log_volume_eV": 1.7, "hydrostatic_bulk_modulus_GPa": 46.7}, "ground_state": {"method": "r²SCAN", "program": "dft", "energy_above_hull_meV_per_atom": 8, "band_gap_eV": 0.33, "magnetic_order": "none"}, "notes_on_the_results": {"notes": ["With 1% less and more volume (steps of 0.01 in ln V), and the shape and atoms relaxed, the pressure changes by +0.48 and −0.46 GPa, which is a bulk modulus of 46.7 GPa. Each 1% of volume changes a by 0.30% and c by 0.41%.", "The r²SCAN gap changes by −11 meV when squeezed and by +5 meV when stretched. Those make no single slope, as the bottom of the conduction bands moves to another k-point when squeezed. The squeezed side alone gives a dE/d ln V of 1.15 eV and the stretched side 0.48, and neither counts as a result.", "The least direct gap changes by −17 meV when squeezed and by +17 meV when stretched, so its dE/d ln V is 1.70 eV and its dE/dP is −36.4 meV per GPa.", "The remaining notes are on the crystal's structure and ground state.", "In r²SCAN, a gap as narrow as this crystal's is often half the real one, or less."]}, "run_times": {"this_property": ["r²SCAN relaxation in a fixed cell, 5 runs (42 atoms, 36 k-points): from 17 s (1 step) to 37 s (5 steps) on 16 vCPUs (AMD EPYC), summing to 2.2 min.", "r²SCAN single point with band energies, 3 runs (42 atoms, 32 k-points, bands at 20 k-points): 17 to 22 s each on 16 vCPUs (AMD EPYC), summing to 61 s.", "Together these used 52 vCPU-minutes."]}}